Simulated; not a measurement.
{"formula": "Zr3Te", "space_group": "I-4", "property": "dilute substitutional solute", "of": {"solute": "Al"}, "method": {"name": "r²SCAN supercell, relaxed in a fixed cell and corrected for its strain", "program": "dft", "known_error": "In pure non-magnetic metals, plain r²SCAN missed 22 measured heats of solution by 0.13 eV on average and up to 0.5, 32 changes of volume by 0.6 Å³ and up to 3.8, with transition metals' the worst, and 18 bindings with a vacancy by 0.07 eV and up to 0.2, and all three heats at saturation were 0.3 to 0.7 eV too high; no compound was checked."}, "notes": ["One atom of Al took the place of one of Te or Zr in a supercell of 48 atoms that repeats every 11.4 Å, and the atoms were relaxed in the fixed cell. Each of four unlike sites was calculated.", "An element's sites are numbered in the order in which the structure lists them.", "The values leave out spin–orbit coupling."], "values": {"replaces": "Te", "heat_of_solution_from_its_element_eV": -1.31, "chemical_potential_of_the_replaced_atom_for_that_heat_from_its_element_eV": -2.31, "heat_of_solution_at_saturation_eV": -0.07, "change_of_volume_Å3_per_solute_atom": -3.1}, "structure": {"cell": {"a": 11.391, "c": 5.665}, "sites": [["Zr", "8g", 0.0196, 0.1414, 0.2278], ["Zr", "8g", 0.0823, 0.6031, 0.0386], ["Zr", "8g", 0.1856, 0.7172, 0.487], ["Te", "8g", 0.0329, 0.2113, 0.7265]], "relaxed_in": "r²SCAN", "starting_structure": "a calculated one from the Materials Project"}, "ground_state": {"method": "r²SCAN", "program": "dft", "energy_above_hull_meV_per_atom": 0, "magnetic_order": "none"}, "notes_on_the_results": {"notes": ["Its heat of solution on Te is −1.31 eV, counted from fcc Al (space group Fm-3m), so dissolving it gives off heat. That is for the growth of the host that favours the solute most, with a chemical potential, counted from the element at 0 K, of −2.31 eV for Te, in equilibrium with elemental Zr. The heat would be 0.52 eV on Zr3, 0.55 eV on Zr2 and 1.16 eV on Zr1, in the growth that favours each. So those differences needn't be site preferences. The Al prefers the site of Te to that of Zr3 by 1.91 eV where the host is grown poorest in Te, and the site of Te to that of Zr3 by 1.59 eV where it is poorest in Zr. At saturation the heat on Te is −0.07 eV, with chemical potentials, counted from the elements at 0 K, of −1.16 eV for Al and −2.23 eV for Te, in equilibrium with solid Zr₃Al from the Materials Project. With little or no cost even then, it may dissolve far beyond the dilute limit, or form a compound that isn't listed.", "With the Al on Te, relaxing moves the nearest atoms: 9 Zr by 0.05 Å inwards on average. The Al ends 0.04 Å off the site, and as nearest neighbours has 9 Zr at 2.83 to 3.07 Å. By the cell's stress and the host's bulk modulus, each atom of Al would shrink the crystal by 3.1 Å³, or 14% of a mean atom's volume. This state has no moments, and no run started with one on the solute.", "On Zr3 the Al would change the volume by −4.1 Å³, and has 8 Zr at 2.89 to 3.43 Å and 3 Te at 2.98 to 3.37 Å. On Zr2 it would change the volume by −2.0 Å³, ends 0.50 Å off the site, and has 7 Zr at 2.84 to 3.37 Å and 1 Te at 3.08 Å. On Zr1 it would change the volume by −1.4 Å³, and has 4 Te at 2.90 to 3.24 Å and 8 Zr at 2.93 to 3.61 Å.", "No site between the atoms was calculated. Each cell was relaxed again after the Al had been pushed 0.3 Å off its place, so that no symmetry could hold it. That gained no more than 0.02 eV. A lower form may still have been missed. Zero-point motion and the entropy of vibrations are left out."]}, "run_times": {"this_property": ["Choice of a supercell: 3 s on 16 vCPUs (AMD EPYC).", "r²SCAN single point (16 atoms, 375 k-points): 31 s on 16 vCPUs (AMD EPYC).", "r²SCAN single point, 10 runs: from 14 s (16 atoms, 375 k-points) to 3.6 min (48 atoms, 5×5×5 k-mesh) on 16 vCPUs (AMD EPYC), summing to 20 min.", "r²SCAN relaxation in a fixed cell, 12 runs (48 atoms, 16 k-points): from 48 s (4 steps) to 2.0 min (7 steps) on 16 vCPUs (AMD EPYC), summing to 14 min.", "Together these used 9.3 vCPU-hours.", "Its runs, timed or not, include those on the perfect crystal, but not any shared ones behind its elements' energies and its competing phases."]}}